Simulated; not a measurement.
{"formula": "C6H4PbS2", "space_group": "P2_1/c", "property": "Bader charges", "method": {"name": "r²SCAN+rVV10, with Bader's analysis of the density", "program": "our DFT code", "known_error": "In our tests on over 100 crystals, our DFT code's and VASP's mean charges of an element differed by 0.01 e in the median, and by about 0.3 e at most, in perchlorates, where our DFT code's match a calculation with all the electrons."}, "notes": ["Sites are numbered by element in the order of the structure's list, and are given only where an element's atoms differ by 0.05 e or more.", "A Bader charge is not an oxidation state: in a salt it's usually smaller, and in an alloy it also counts how the atoms share the space.", "Our own script averages the atoms' charges, and gives any maximum of the density on a bond between two like atoms of a non-metal or metalloid to those atoms.", "The values leave out spin–orbit coupling.", "The remaining notes are on the crystal's structure and ground state.", "Without spin–orbit coupling, the gap in r²SCAN+rVV10 of a compound of Pb, Bi or Po can be far wider than the real one, as it is in PbTe and Bi₂Te₃.", "With spin–orbit coupling a gap in r²SCAN+rVV10 is usually too narrow, so it needn't be nearer the real one than the gap without."], "values": {"mean_charges_e": {"Pb": 1.09, "C": -0.07, "H": 0.06, "S": -0.46}, "charges_of_unlike_sites_e": {"C1": -0.03, "C2": -0.17, "C3": -0.02, "C4": -0.02, "C5": -0.03, "C6": -0.17}, "mean_basin_volumes_Å3": {"Pb": 27.5, "C": 10.2, "H": 5.8, "S": 27.5}}, "structure": {"cell": {"a": 7.41, "b": 5.157, "c": 17.494, "beta": 92.41}, "sites": [["Pb", "4e", 0.2485, 0.1281, 0.2496], ["C", "4e", 0.0484, 0.6817, 0.9459], ["C", "4e", 0.0532, 0.5346, 0.0774], ["C", "4e", 0.1015, 0.7149, 0.0222], ["C", "4e", 0.398, 0.1869, 0.9607], ["C", "4e", 0.4399, 0.2165, 0.0383], ["C", "4e", 0.4579, 0.53, 0.4213], ["H", "4e", 0.0876, 0.6756, 0.4041], ["H", "4e", 0.1813, 0.6174, 0.5392], ["H", "4e", 0.3168, 0.1654, 0.4315], ["H", "4e", 0.3931, 0.113, 0.5676], ["S", "4e", 0.1211, 0.5866, 0.1742], ["S", "4e", 0.4013, 0.5801, 0.3234]], "relaxed_in": "r²SCAN+rVV10", "starting_structure": "a measured one from the Crystallography Open Database"}, "ground_state": {"method": "r²SCAN+rVV10", "program": "our DFT code", "energy_above_hull_meV_per_atom": 177, "magnetic_order": "none"}, "run_times": {"this_property": ["Our DFT code, r²SCAN+rVV10 single point with Bader charges (52 atoms, 60 k-points): 19 s on 16 vCPUs (AMD EPYC)."]}}